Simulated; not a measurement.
{"formula": "C13H15NO4S", "space_group": "P2_1", "property": "spin–orbit splittings at the band edges", "method": {"name": "r²SCAN with spin–orbit coupling", "program": "dft", "known_error": "In our tests on 11 semiconductors with no atom heavier than tellurium, r²SCAN's split-off energies were typically 5% under the measured ones (in Carrier and Wei, arXiv:cond-mat/0403409), while its gaps are usually too narrow, and its spin splittings have had only one test against measurement (Sakano et al., arXiv:1205.3005)."}, "notes": ["The bands, and so the gap, were made self-consistent with spin–orbit coupling, with no atom moved.", "Coordinates of k are in the reciprocal axes of the conventional cell.", "The remaining notes are on the crystal's structure and ground state.", "In a crystal of molecules, the gap in r²SCAN+rVV10 was typically 35 to 45% narrower than by G₀W₀ in our tests."], "values": {"r²SCAN_gap_without_the_coupling_eV": 3.64, "r²SCAN_gap_with_the_coupling_eV": 3.64, "valence_top_at": "near k = (0.5, 0.42, 0)", "conduction_bottom_at": "Γ", "valence_spin_splitting_meV": 0, "conduction_spin_splitting_meV": 0, "conduction_spin_splitting_coefficient_α_eV_Å": "under 0.05"}, "structure": {"cell": {"a": 10.844, "b": 5.072, "c": 11.662, "beta": 99.99}, "sites": [["C", "2a", 0.0359, 0, 0.2805], ["C", "2a", 0.0526, 0.881, 0.3902], ["C", "2a", 0.0752, 0.4397, 0.8119], ["C", "2a", 0.1198, 0.1903, 0.2563], ["C", "2a", 0.1318, 0.1618, 0.8091], ["C", "2a", 0.1533, 0.9557, 0.474], ["C", "2a", 0.1581, 0.0357, 0.9294], ["C", "2a", 0.2206, 0.2659, 0.3416], ["C", "2a", 0.2375, 0.1487, 0.4515], ["C", "2a", 0.2701, 0.4679, 0.7569], ["C", "2a", 0.318, 0.9064, 0.0873], ["C", "2a", 0.3966, 0.5447, 0.3952], ["C", "2a", 0.4014, 0.6802, 0.0666], ["H", "2a", 0.0118, 0.2325, 0.589], ["H", "2a", 0.0555, 0.4919, 0.8973], ["H", "2a", 0.0666, 0.0305, 0.7549], ["H", "2a", 0.1076, 0.2829, 0.1712], ["H", "2a", 0.1678, 0.8611, 0.5588], ["H", "2a", 0.2351, 0.8418, 0.1205], ["H", "2a", 0.3032, 0.0659, 0.7462], ["H", "2a", 0.3146, 0.2053, 0.5191], ["H", "2a", 0.3494, 0.5335, 0.009], ["H", "2a", 0.368, 0.0541, 0.1454], ["H", "2a", 0.3607, 0.6257, 0.4697], ["H", "2a", 0.4377, 0.5839, 0.1493], ["H", "2a", 0.4436, 0.6985, 0.3538], ["H", "2a", 0.4629, 0.3857, 0.4248], ["H", "2a", 0.4806, 0.7481, 0.0283], ["O", "2a", 0.0743, 0.9427, 0.9728], ["O", "2a", 0.1801, 0.6111, 0.7922], ["O", "2a", 0.2782, 0.0436, 0.9767], ["O", "2a", 0.2968, 0.4524, 0.3088], ["N", "2a", 0.2421, 0.2121, 0.7583], ["S", "2a", 0.3936, 0.6141, 0.718]], "relaxed_in": "r²SCAN+rVV10", "starting_structure": "a measured one from the Crystallography Open Database"}, "ground_state": {"method": "r²SCAN+rVV10", "program": "dft", "energy_above_hull_meV_per_atom": 208, "magnetic_order": "none"}, "notes_on_the_results": {"notes": ["Without the coupling, neither edge is a threefold level that lies clear of the other bands, so no split-off energy is given.", "Spins at the valence edge: the band's two branches lie within 1 meV of each other. The edge lies 0.103 Å⁻¹ from the zone-boundary point k = (0.5, 0.5, 0), where time reversal makes them meet, and 8.2 meV higher than the band there. That is more than the splitting, so the edge has been moved by something else, and no linear coefficient describes it.", "Spins at the conduction edge: the band's two branches lie within 1 meV of each other. Near Γ they have no splitting that is linear in k, or one with a coefficient under 0.05 eV Å."]}, "run_times": {"this_property": ["r²SCAN single point, 2 runs (68 atoms): 10 s (16 k-points) and 19 s (72 k-points) on 16 vCPUs.", "r²SCAN single point with band energies, 2 runs (68 atoms, 16 k-points): 44 s (bands at 47 k-points) and 46 s (bands at 43 k-points) on 16 vCPUs (Intel Xeon).", "r²SCAN+SOC single point with band energies (68 atoms, 16 k-points, with a search for the band edges over many further k-points): 6.1 min on 16 vCPUs (Intel Xeon).", "Together these used 2.2 vCPU-hours."]}}